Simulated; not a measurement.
{"formula": "TiV2Mo6", "space_group": "C2/m", "property": "optical response and colour of a metal", "method": {"name": "r²SCAN", "program": "dft", "known_error": "In our tests on 21 metals, its reflectance near 633 nm missed the measured one by 4 percentage points in the median, but by 19 to 28 in copper, TiN and AuAl₂, and in an earlier test by 38 in VN."}, "notes": ["The spectrum is that of independent particles, without local fields or spin–orbit coupling. The free electrons' damping isn't calculated, but taken as 0.1 eV. The transitions between bands are smeared by 0.1 eV, and their lifetimes, which would smooth peaks and dips, are left out.", "A reflectance is a flat surface's at normal incidence, and the colour is that of its mirror reflection in daylight. They and ε are means over polarisations. The film is free-standing and has that mean ε, and the sunlight is AM1.5G. The sphere is far smaller than the wavelength, and a value for a range is a mean over photon energy. The dip is the lowest clear local minimum from 390 to 750 nm, and its place is only rough.", "The lowest plasmon is taken as the first energy at which ε₁ rises through zero with an ε₂ under 2, or under 5 if that zero is sharp. The strongest peak of energy loss can lie far higher. Over 8 eV ε₁ often grazes zero, so the plasmon can be many eV wide, and another zero could have counted. Its energy hasn't been tested against measurement."], "values": {"unscreened_plasma_energy_of_free_electrons_eV": 5.51, "least_unscreened_plasma_energy_over_polarisations_eV": 5.13, "polarisation_of_plasmon_and_onset": "in the direction in which the crystal conducts best", "lowest_plasmon_eV": 11.02, "interband_onset_eV": null, "reflectance_percent": {"450 nm": 57, "550 nm": 61, "633 nm": 61, "650 nm": 62}, "permittivity_at_633_nm": {"ε1": -2.3, "ε2": 30}, "dip_in_reflectance": {"wavelength_nm": 400, "reflectance_percent": 54}, "interband_ε2": {"0.5 eV": 111, "0.75 eV": 82, "1 eV": 52, "1.25 eV": 40, "1.5 eV": 35, "2 eV": 30, "3 eV": 22, "5 eV": 16}, "plasmonic_quality_−ε1/ε2_at_633_nm": 0.07, "colour_CIELAB": {"L*": 82, "a*": -1, "b*": 3, "C*": 3}, "sunlight_absorbed_by_an_opaque_piece_percent": 33, "daylight_through_a_10_nm_film_percent": 14, "width_of_hyperbolic_range_eV": 0.0, "absorption_of_a_small_sphere_in_water_um2_per_um3": {"400 to 700 nm": 10, "700 to 1350 nm": 3.5}, "mean_interband_ε2_from_800_to_2500_nm": 60}, "structure": {"cell": {"a": 12.826, "b": 4.361, "c": 5.191, "beta": 110.81}, "sites": [["Ti", "2a", 0, 0, 0], ["V", "4i", 0.1108, 0, 0.5656], ["Mo", "4i", 0.2235, 0, 0.1172], ["Mo", "4i", 0.3337, 0, 0.6691], ["Mo", "4i", 0.4442, 0, 0.2281]], "relaxed_in": "r²SCAN", "starting_structure": "a calculated one from the Alexandria database"}, "ground_state": {"method": "r²SCAN", "program": "dft", "energy_above_hull_meV_per_atom": 26, "magnetic_order": "none"}, "notes_on_the_results": {"notes": ["The free electrons' plasma energy is 5.51 eV (6.0 at 32° from a, 5.4 at 11° from c and 5.1 along b). The plasmon is given for light polarised in the direction in which the crystal conducts best. That polarisation's ε₁ first rises through zero at 2.93 eV, but with an ε₂ of 21 that is too damped to count as a plasmon. The lowest zero that is sharp, or has little loss, is the plasmon at 11.02 eV.", "Up to 8 eV, the mean ε₂ of the transitions between bands has a local peak of 4.4 at 7.8 eV. For light polarised in the direction in which the crystal conducts best, the ε₂ of the transitions between bands is already over 1 at 0.3 eV, the lowest energy that is looked at, so no onset is given. A clear window, in which it stays under 1 just above the plasmon, is looked for only where the plasmon lies under 5 eV.", "At 633 nm, depending on the polarisation, the reflectance runs from 60 to 63%, a contrast of 3 points.", "The absorption of a small sphere of it in water has no strong, clear peak between 0.5 and 5 eV, but rises to 25 μm² per μm³ by 5 eV. The sphere's plasmon needs ε₁ near −3.5 and a small ε₂.", "From 3.39 eV to 3.65 eV, ε₁ is negative for one polarisation and positive for another, and that is the widest of several such stretches. But to count as hyperbolic it has to be larger in size than ε₂ in both, and no such range is 0.05 eV wide. Within that stretch it comes nearest at 3.58 eV, where ε is −0.48 + 24i nearly perpendicular to the ab plane and 0.49 + 24i at 3° from a."]}, "run_times": {"this_property": ["r²SCAN single point with independent-particle optics (9 atoms, 420 k-points, 210-point k-mesh for the optics, 149 bands, k·p interpolation between the k-points): 2.9 min on 4 vCPUs (AMD EPYC)."]}}